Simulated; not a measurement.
{"formula": "K7(P6O18)(NO3)·H2O", "space_group": "P1", "property": "refractive index and optical absorption", "method": {"name": "r²SCAN by independent particles, moved to HSE06's gap, without excitons, local fields, phonons or spin–orbit coupling", "program": "dft", "known_error": "In our tests on 54 crystals with direct gaps over 1.2 eV, it missed the refractive index measured below the gap by 3% on average, while Abbe numbers were about a quarter too high, and absorption near the edge was often only half the measured."}, "notes": ["The nitrate ion also absorbs light near 4.1 eV, by an excitation within the ion, which a band gap leaves out (in water at 303 nm: Holliman et al., 2017, Sci. Rep. 7, 11105).", "Coordinates of k are in the reciprocal axes of the conventional cell.", "The remaining notes are on the crystal's structure and ground state.", "The gap in r²SCAN is typically 20 to 30% too narrow, by our tests."], "values": {"refractive_index_at_long_wavelengths": 1.51, "electronic_permittivity": 2.29, "refractive_index_at_589_nm": 1.52, "refractive_index_at_589_nm_by_polarisation": {"at 51° from b": 1.49, "at 47° from c": 1.54, "at 22° from a": 1.54}, "birefringence_at_long_wavelengths": 0.053, "birefringence_at_589_nm": 0.056, "abbe_number": 77, "onset_of_direct_absorption_at_1_per_μm_eV": 6.38, "onset_above_band_gap_eV": 0.56, "onset_of_direct_absorption_at_10_per_μm_eV": 7.07, "direct_absorption_at_589_nm_per_μm": 0, "efficiency_of_an_ideal_solar_cell_0.5_μm_thick_by_direct_absorption_percent": 0.0}, "structure": {"cell": {"a": 6.528, "b": 9.693, "c": 9.736, "alpha": 75.78, "beta": 73.18, "gamma": 73.64}, "sites": [["K", "1a", 0, 0, 0], ["K", "1a", 0.0392, 0.605, 0.3833], ["K", "1a", 0.5325, 0.2915, 0.2764], ["K", "1a", 0.5677, 0.9016, 0.6722], ["K", "1a", 0.6001, 0.7415, 0.1142], ["K", "1a", 0.7806, 0.4559, 0.8372], ["K", "1a", 0.9422, 0.1798, 0.5723], ["P", "1a", 0.1019, 0.3104, 0.1317], ["P", "1a", 0.1059, 0.754, 0.744], ["P", "1a", 0.2102, 0.5918, 0.0165], ["P", "1a", 0.349, 0.3139, 0.651], ["P", "1a", 0.4636, 0.1523, 0.9228], ["P", "1a", 0.4681, 0.5939, 0.5358], ["N", "1a", 0.1107, 0.9456, 0.3624], ["H", "1a", 0.5111, 0.9724, 0.2898], ["H", "1a", 0.7475, 0.9447, 0.3117], ["O", "1a", 0.0385, 0.7038, 0.0924], ["O", "1a", 0.0936, 0.3362, 0.2779], ["O", "1a", 0.0982, 0.4627, 0.0163], ["O", "1a", 0.1258, 0.9073, 0.723], ["O", "1a", 0.134, 0.3806, 0.6115], ["O", "1a", 0.1745, 0.8724, 0.2633], ["O", "1a", 0.2235, 0.6891, 0.5945], ["O", "1a", 0.2382, 1.0031, 0.3915], ["O", "1a", 0.2734, 0.6533, 0.8442], ["O", "1a", 0.2939, 0.2504, 0.8229], ["O", "1a", 0.3473, 0.2165, 0.0721], ["O", "1a", 0.4222, 0.5304, 0.0616], ["O", "1a", 0.4473, 0.998, 0.9448], ["O", "1a", 0.4712, 0.439, 0.648], ["O", "1a", 0.4774, 0.5711, 0.3882], ["O", "1a", 0.5105, 0.2001, 0.5711], ["O", "1a", 0.6358, 0.6553, 0.5612], ["O", "1a", 0.6656, 0.9614, 0.2379], ["O", "1a", 0.6817, 0.1904, 0.8639], ["O", "1a", 0.8861, 0.7182, 0.8002], ["O", "1a", 0.9134, 0.9631, 0.435], ["O", "1a", 0.9356, 0.2458, 0.1094]], "relaxed_in": "r²SCAN", "starting_structure": "a measured one from the Crystallography Open Database"}, "ground_state": {"method": "r²SCAN", "program": "dft", "energy_above_hull_meV_per_atom": 12, "magnetic_order": "none"}, "notes_on_the_results": {"notes": ["Every transition is moved up by 1.52 eV, which makes the least direct gap 5.84 eV, as in HSE06. That is also its band gap, to within 0.02 eV.", "The transition across r²SCAN's least direct gap, at the zone-boundary point k = (0.5, 0.5, 0.5), is forbidden or nearly so: its Kane energy 2|p|²/m is under 0.01 eV. No transition at that point up to 3.0 eV higher has a mean Kane energy of 1 eV.", "Direct absorption that is under 1 per μm, but can still matter in a thick piece, begins at the least direct gap of 5.84 eV.", "Some polarisation reaches 1 per μm at 6.22 eV, and at 7.36 eV all of them do, a spread of 1.13 eV. The first polarisation lies at 30° from c and the last at 43° from c, 45° apart. In between, the strongest absorption falls back to 0.10 per μm, at 6.32 eV.", "Up to 13 eV, the mean ε₂, smoothed, has peaks of 1.2 at 7.4 eV and 2.4 at 11.4 eV.", "The onsets share the error of HSE06's gap. In our tests on crystals other than halides to which it gave 4 to 6 eV, HSE06 missed 14 measured band gaps by 0.4 eV on average, nearly always too narrow, and 28 edges of absorption by as much, either way."]}, "run_times": {"this_property": ["HSE06 single point with band energies (38 atoms, 12 k-points, bands at 6 k-points): 74 s on 16 vCPUs (AMD EPYC).", "r²SCAN single point with independent-particle optics, 2 runs (38 atoms, 40 k-points): 55 s (1 k-point for the optics, 67 empty bands) and 13 min (117 empty bands) on 16 vCPUs (AMD EPYC).", "Together these used 4.2 vCPU-hours."]}}